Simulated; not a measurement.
{"formula": "Sr2TeF2", "space_group": "I4/mmm", "property": "point defect", "of": {"defect": "interstitial F"}, "method": {"name": "HSE06 supercell at one k-point, with the atoms held where r²SCAN left them after a search in PBEsol, and corrected for its size", "program": "VASP 6.6.1, with our DFT code for the band gap and the permittivities, and pydefect 0.10.1 for the correction", "known_error": "This sort of defect wasn't checked systematically, but donors' levels deeper than 0.1 eV were 0.3 eV from measured ones on average, and anion vacancies' 0.5 eV; it binds localised holes less deeply than our study in r²SCAN, by up to 2 eV in the widest gaps."}, "notes": ["Charges from +1 to −1 were calculated, in a supercell of 60 atoms whose images lie 11.8 Å apart. There, at one mean-value k-point, away from Γ, VASP relaxed nine defect structures with PBEsol, and then, with r²SCAN, the best at each charge that the defect held. A relaxation stops, often at its first step in the second functional, once it is predicted to gain under 4 meV more in the first or 8 meV in the second, and that gain is counted. One that runs out of steps may have up to 50 meV left. The size correction (after Kumagai and Oba) uses a static permittivity of 10.7 to 11.8 by axis.", "Only its likeliest places were calculated, so a lower one may have been missed. Only the nearest neighbours are listed, so longer bonds may be left out.", "The remaining notes are on the crystal's structure and ground state.", "The gap in r²SCAN is typically 20 to 30% too narrow, by our tests."], "caution": "Some of these results are doubtful; see the notes after them.", "structure": {"cell": {"a": 4.161, "c": 13.18}, "sites": [["Sr", "4e", 0, 0, 0.3534], ["Te", "2a", 0, 0, 0], ["F", "4d", 0, 0.5, 0.25]], "relaxed_in": "r²SCAN", "starting_structure": "a calculated one, made by putting other elements into a structure from the Materials Project or the Crystallography Open Database and relaxing it with the learned potential PET-OMat"}, "values": {"host_band_gap_eV": 3.12, "stable_charges": null, "transition_levels": [{"charges": "+1/-1", "above_valence_band_eV": null, "below_conduction_band_eV": null}]}, "ground_state": {"method": "r²SCAN", "program": "our DFT code", "energy_above_hull_meV_per_atom": 16, "magnetic_order": "none"}, "notes_on_the_results": {"notes": ["VASP then ran HSE06 on three of the defect's structures and on the perfect cell, with the atoms held. Those are the states that were stable in r²SCAN or might become so, and the hybrid hasn't tested any other charge. The valence-band top is the perfect cell's highest level, moved by r²SCAN's step from its k-point to the true top, and the gap of 3.1 eV is HSE06's by our DFT code. These values leave out spin–orbit coupling, which narrows the ground state's gap by 0.04 eV.", "As the Fermi level rises through the gap, the defect's charge seems to go from +1 to −1. (+1/−1) isn't settled: at a charge of 0, the study in r²SCAN, with self-interaction taken out, traps its hole, and the hybrid binds it less than that study does, and by under 0.6 eV if at all, on a structure from that study. Whatever that state's energy, the charges +1 and −1 cross 0.56 eV above the valence-band top and 2.56 eV below the conduction-band bottom, so the acceptor level is at least that deep. The charge of +1 may not be stable at all, since the state at a charge of 0 may lie lower.", "Counting from the valence-band top, the study from r²SCAN's energies, in the same gap, has (+1/0) unsettled at 0.17 eV; (0/−1) at 0.75 eV. That study's energy at a charge of 0 isn't plain r²SCAN's, whose self-interaction tends to spread a carrier. The trapped hole's energy is taken from its orbital, as calculated in the same structure without that carrier.", "At a charge of −1, it has 5 Sr at 2.39 to 2.82 Å, 4 F at 2.51 to 2.54 Å and 1 Te at 2.89 Å. At a charge of +1, it has 1 Te at 2.41 Å, 2 Sr at 2.53 to 2.55 Å and 1 F at 2.89 Å, and one Te atom has moved 1.1 Å away from it.", "With self-interaction taken out, the study in r²SCAN traps a hole 0.75 eV from the valence-band top, at a charge of 0. Methods can differ by half an eV or more on such a carrier, even on one structure.", "These further numbers aren't settled. A state at a charge of 0 isn't counted, since a carrier is bound less than in r²SCAN with its self-interaction taken out. If it is counted, then by HSE06's own states, at +1, 0 and −1, the metastable (0/−1) lies 0.16 eV above the valence-band top.", "HSE06 often makes so wide a gap too narrow, by a few tenths of an eV or, in the widest, by over 2 eV, so levels may lie further from one edge or both than is given, and one just inside the true gap may be missed."]}, "run_times": {"this_property": ["Our DFT code, r²SCAN single point (5 atoms, 72 k-points): 5 s on 4 vCPUs (Intel Xeon).", "Our DFT code, HSE06 single point (5 atoms, 72 k-points): 7 s on 16 vCPUs (AMD EPYC).", "Our DFT code, r²SCAN single point with band energies (5 atoms, 147 k-points, bands at 4 k-points): 6 s on 4 vCPUs (Intel Xeon).", "Our DFT code, r²SCAN DFPT Γ-point phonons, permittivity and Born charges with their ground state (5 atoms, 72 k-points, 243-point k-mesh for the density and further k-points of its own for the field's response): 68 s on 4 vCPUs (Intel Xeon).", "pydefect, finite-size charge corrections, 17 runs: 2 to 3 s each on 4 vCPUs (AMD EPYC), summing to 39 s.", "Its runs, timed or not, include those on the perfect crystal, and the semilocal search for the defect's structures."]}}